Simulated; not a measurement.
{"formula": "Rb2CuTaS4", "space_group": "Fddd", "property": "electric field gradients and quadrupole couplings", "method": {"name": "r²SCAN+rVV10", "program": "dft", "known_error": "In our tests on 74 crystals, 83 quadrupole couplings of various elements lay typically 10% from the measured ones, and within 25% four times in five, though small ones can be far off."}, "notes": ["The gradients are for atoms at rest. Vzz is the tensor's principal value of largest size. A coupling is the size of eQVzz/h, for the isotope's tabulated quadrupole moment Q (Stone, IAEA, INDC(NDS)-0833, 2021).", "Spin–orbit coupling is left out, which can move the gradients at and beside Ta. In our tests it moved some heavy elements' by next to nothing, and Bi's in Bi₂Se₃ by over half.", "The remaining notes are on the crystal's structure and ground state.", "r²SCAN+rVV10 puts Cu's and Ag's filled d levels too high, so such a compound's gap is typically 0.6 to 1.1 eV too narrow, and can close."], "structure": {"origin_choice": 2, "cell": {"a": 5.555, "b": 13.391, "c": 23.633}, "sites": [["Rb", "16g", 0.125, 0.125, 0.4467], ["Cu", "8a", 0.125, 0.125, 0.125], ["Ta", "8b", 0.125, 0.125, 0.625], ["S", "32h", 0.1182, 0.2771, 0.9296]], "relaxed_in": "r²SCAN+rVV10", "starting_structure": "a measured one from the Crystallography Open Database"}, "values": {"sites": {"Rb": {"Vzz_1e21_V_per_m2": 1.53, "asymmetry": 0.74, "isotope": "87Rb", "quadrupole_coupling_size_MHz": 4.94, "highest_NQR_line_MHz": 2.68}, "Cu": {"Vzz_1e21_V_per_m2": -1.47, "asymmetry": 0.45, "Vzz_axis": "along a", "isotope": "63Cu", "quadrupole_coupling_size_MHz": 7.82, "highest_NQR_line_MHz": 4.04}, "Ta": {"Vzz_1e21_V_per_m2": -12.0, "asymmetry": 0.52, "isotope": "181Ta", "quadrupole_coupling_size_MHz": 916, "highest_NQR_line_MHz": 191}, "S": {"Vzz_1e21_V_per_m2": 4.39, "asymmetry": 0.17, "isotope": "33S", "quadrupole_coupling_size_MHz": 7.36, "highest_NQR_line_MHz": 3.7}}}, "ground_state": {"method": "r²SCAN+rVV10", "program": "dft", "energy_above_hull_meV_per_atom": 0, "magnetic_order": "none"}, "notes_on_the_results": {"notes": ["By Löwdin's projections, Cu's d orbitals hold 9.73 electrons, and dxy + dx²−y² − (dxz + dyz)/2 − dz² is +0.03, with z along the axis of Vzz. These counts move charge from anions to cations, so they compare only between sites with like neighbours, and to about 0.03 electron. A positive imbalance makes Vzz more positive, but uneven p orbitals, which aren't counted, often outweigh it."]}, "run_times": {"this_property": ["r²SCAN+rVV10 single point with electric field gradients (16 atoms, 120 k-points): 12 s on 16 vCPUs (AMD EPYC).", "r²SCAN+rVV10 single point (16 atoms, 120 k-points): 17 s on 16 vCPUs (AMD EPYC).", "Together these used 7.7 vCPU-minutes."]}}